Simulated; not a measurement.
{"series": "on bare α-Al₂O₃(0001): HY dissociates at a bond to H", "what_changes": "the molecule HY", "about": "These values are gathered from the members' own records, and the series may have further members that aren't given here. A pair of members is compared in the methods that have both. The methods disagree on it if two put it in opposite orders, each by more than any stated margin, and it's otherwise too close to tell if one is within that margin. Signs are counted likewise. A percentage is null where the mean size is within the margin. Agreement between methods doesn't show that they're right.", "quantities": [{"quantity": "the barrier from the lowest earlier minimum on the surface to the saddle, in eV", "methods_and_checks": ["Plane-wave PAW DFT on slabs in the DFT code, with no zero-point terms. A learned potential proposed the structures, r²SCAN+rVV10 converged them, and any other method is a single point on those. This sort of step missed our check against measurements. Against 2 measured activation energies of water's and methanol's sticking on Si(001), with zero-point terms added, r²SCAN+rVV10 was off by 0.45 eV on average (123% of their mean size), and too low in each. On the same structures the error was 0.27 eV (74%) in HSE06-D3(BJ), 0.33 eV (92%) in rev-vdW-DF2, 0.15 eV (40%) in RPBE. An apparent activation energy of sticking is only a rough measure of the saddle's energy from the gas. No precursor was checked. RPBE has no dispersion term, so can put a state that dispersion binds, as it does a large adsorbed molecule, far too high. The methods' agreement is therefore also counted without it."], "members": [{"member": "H₂", "r²SCAN+rVV10": 0.72, "HSE06-D3(BJ)": 0.76, "rev-vdW-DF2": 0.71, "RPBE": 0.76, "ωB97M-V": 0.87}, {"member": "H₂S", "r²SCAN+rVV10": 0.05, "HSE06-D3(BJ)": 0.05, "rev-vdW-DF2": 0.05, "RPBE": 0.09, "ωB97M-V": 0.18}, {"member": "NH₃", "r²SCAN+rVV10": 0.91, "HSE06-D3(BJ)": 0.92, "rev-vdW-DF2": 0.86, "RPBE": 0.96, "ωB97M-V": 0.98}], "agreement": {"margin": 0.03, "all methods but RPBE": {"on_each_member's_sign": {"agree": 3, "disagree": 0}, "on_each_pair's_order": {"agree": 3, "disagree": 0}}, "all methods": {"on_each_member's_sign": {"agree": 3, "disagree": 0}, "on_each_pair's_order": {"agree": 3, "disagree": 0}}, "HSE06-D3(BJ) against r²SCAN+rVV10": {"on_each_member's_sign": {"agree": 3, "disagree": 0}, "on_each_pair's_order": {"agree": 3, "disagree": 0}, "mean_difference": 0.0167, "mean_absolute_difference_as_percent_of_the_mean_size": 3.0, "mean_absolute_difference_in_changes_between_members_as_percent_of_their_mean_size": 4.7}, "rev-vdW-DF2 against r²SCAN+rVV10": {"on_each_member's_sign": {"agree": 3, "disagree": 0}, "on_each_pair's_order": {"agree": 3, "disagree": 0}, "mean_difference": -0.02, "mean_absolute_difference_as_percent_of_the_mean_size": 3.6, "mean_absolute_difference_in_changes_between_members_as_percent_of_their_mean_size": 5.8}, "ωB97M-V against r²SCAN+rVV10": {"on_each_member's_sign": {"agree": 3, "disagree": 0}, "on_each_pair's_order": {"agree": 3, "disagree": 0}, "mean_difference": 0.117, "mean_absolute_difference_as_percent_of_the_mean_size": 20.8, "mean_absolute_difference_in_changes_between_members_as_percent_of_their_mean_size": 9.3}, "RPBE against r²SCAN+rVV10": {"on_each_member's_sign": {"agree": 3, "disagree": 0}, "on_each_pair's_order": {"agree": 3, "disagree": 0}, "mean_difference": 0.0433, "mean_absolute_difference_as_percent_of_the_mean_size": 7.7, "mean_absolute_difference_in_changes_between_members_as_percent_of_their_mean_size": 1.2}}}, {"quantity": "the largest rise on the whole way from the reactants to the products, any desorption included, in eV", "methods_and_checks": ["Plane-wave PAW DFT on slabs in the DFT code, with no zero-point terms. A learned potential proposed the structures, r²SCAN+rVV10 converged them, and any other method is a single point on those. This sort of step missed our check against measurements. Against 2 measured activation energies of water's and methanol's sticking on Si(001), with zero-point terms added, r²SCAN+rVV10 was off by 0.45 eV on average (123% of their mean size), and too low in each. On the same structures the error was 0.27 eV (74%) in HSE06-D3(BJ), 0.33 eV (92%) in rev-vdW-DF2, 0.15 eV (40%) in RPBE. An apparent activation energy of sticking is only a rough measure of the saddle's energy from the gas. No precursor was checked. RPBE has no dispersion term, so can put a state that dispersion binds, as it does a large adsorbed molecule, far too high. The methods' agreement is therefore also counted without it."], "members": [{"member": "H₂", "r²SCAN+rVV10": 0.72, "HSE06-D3(BJ)": 0.76, "rev-vdW-DF2": 0.71, "RPBE": 0.76, "ωB97M-V": 0.87}, {"member": "H₂S", "r²SCAN+rVV10": 0.05, "HSE06-D3(BJ)": 0.05, "rev-vdW-DF2": 0.05, "RPBE": 0.09, "ωB97M-V": 0.18}, {"member": "NH₃", "r²SCAN+rVV10": 0.91, "HSE06-D3(BJ)": 0.92, "rev-vdW-DF2": 0.86, "RPBE": 0.96, "ωB97M-V": 0.98}], "agreement": {"margin": 0.03, "all methods but RPBE": {"on_each_member's_sign": {"agree": 3, "disagree": 0}, "on_each_pair's_order": {"agree": 3, "disagree": 0}}, "all methods": {"on_each_member's_sign": {"agree": 3, "disagree": 0}, "on_each_pair's_order": {"agree": 3, "disagree": 0}}, "HSE06-D3(BJ) against r²SCAN+rVV10": {"on_each_member's_sign": {"agree": 3, "disagree": 0}, "on_each_pair's_order": {"agree": 3, "disagree": 0}, "mean_difference": 0.0167, "mean_absolute_difference_as_percent_of_the_mean_size": 3.0, "mean_absolute_difference_in_changes_between_members_as_percent_of_their_mean_size": 4.7}, "rev-vdW-DF2 against r²SCAN+rVV10": {"on_each_member's_sign": {"agree": 3, "disagree": 0}, "on_each_pair's_order": {"agree": 3, "disagree": 0}, "mean_difference": -0.02, "mean_absolute_difference_as_percent_of_the_mean_size": 3.6, "mean_absolute_difference_in_changes_between_members_as_percent_of_their_mean_size": 5.8}, "ωB97M-V against r²SCAN+rVV10": {"on_each_member's_sign": {"agree": 3, "disagree": 0}, "on_each_pair's_order": {"agree": 3, "disagree": 0}, "mean_difference": 0.117, "mean_absolute_difference_as_percent_of_the_mean_size": 20.8, "mean_absolute_difference_in_changes_between_members_as_percent_of_their_mean_size": 9.3}, "RPBE against r²SCAN+rVV10": {"on_each_member's_sign": {"agree": 3, "disagree": 0}, "on_each_pair's_order": {"agree": 3, "disagree": 0}, "mean_difference": 0.0433, "mean_absolute_difference_as_percent_of_the_mean_size": 7.7, "mean_absolute_difference_in_changes_between_members_as_percent_of_their_mean_size": 1.2}}}, {"quantity": "the saddle's energy from the gas, in eV", "methods_and_checks": ["Plane-wave PAW DFT on slabs in the DFT code, with no zero-point terms. A learned potential proposed the structures, r²SCAN+rVV10 converged them, and any other method is a single point on those. This sort of step missed our check against measurements. Against 2 measured activation energies of water's and methanol's sticking on Si(001), with zero-point terms added, r²SCAN+rVV10 was off by 0.45 eV on average (123% of their mean size), and too low in each. On the same structures the error was 0.27 eV (74%) in HSE06-D3(BJ), 0.33 eV (92%) in rev-vdW-DF2, 0.15 eV (40%) in RPBE. An apparent activation energy of sticking is only a rough measure of the saddle's energy from the gas. No precursor was checked. RPBE has no dispersion term, so can put a state that dispersion binds, as it does a large adsorbed molecule, far too high. The methods' agreement is therefore also counted without it."], "members": [{"member": "H₂", "r²SCAN+rVV10": 0.49, "HSE06-D3(BJ)": 0.51, "rev-vdW-DF2": 0.53, "RPBE": 0.72, "ωB97M-V": 0.66}, {"member": "H₂S", "r²SCAN+rVV10": -0.95, "HSE06-D3(BJ)": -1.03, "rev-vdW-DF2": -0.87, "RPBE": -0.41, "ωB97M-V": -0.75}, {"member": "NH₃", "r²SCAN+rVV10": -0.91, "HSE06-D3(BJ)": -0.92, "rev-vdW-DF2": -0.81, "RPBE": -0.37, "ωB97M-V": -0.79}], "agreement": {"margin": 0.03, "all methods but RPBE": {"on_each_member's_sign": {"agree": 3, "disagree": 0}, "on_each_pair's_order": {"agree": 2, "disagree": 1}}, "all methods": {"on_each_member's_sign": {"agree": 3, "disagree": 0}, "on_each_pair's_order": {"agree": 2, "disagree": 1}}, "HSE06-D3(BJ) against r²SCAN+rVV10": {"on_each_member's_sign": {"agree": 3, "disagree": 0}, "on_each_pair's_order": {"agree": 3, "disagree": 0}, "mean_difference": -0.0233, "mean_absolute_difference_as_percent_of_the_mean_size": 4.7, "mean_absolute_difference_in_changes_between_members_as_percent_of_their_mean_size": 6.9}, "rev-vdW-DF2 against r²SCAN+rVV10": {"on_each_member's_sign": {"agree": 3, "disagree": 0}, "on_each_pair's_order": {"agree": 3, "disagree": 0}, "mean_difference": 0.0733, "mean_absolute_difference_as_percent_of_the_mean_size": 9.4, "mean_absolute_difference_in_changes_between_members_as_percent_of_their_mean_size": 4.2}, "ωB97M-V against r²SCAN+rVV10": {"on_each_member's_sign": {"agree": 3, "disagree": 0}, "on_each_pair's_order": {"agree": 2, "disagree": 1}, "mean_difference": 0.163, "mean_absolute_difference_as_percent_of_the_mean_size": 20.9, "mean_absolute_difference_in_changes_between_members_as_percent_of_their_mean_size": 5.6}, "RPBE against r²SCAN+rVV10": {"on_each_member's_sign": {"agree": 3, "disagree": 0}, "on_each_pair's_order": {"agree": 3, "disagree": 0}, "mean_difference": 0.437, "mean_absolute_difference_as_percent_of_the_mean_size": 55.7, "mean_absolute_difference_in_changes_between_members_as_percent_of_their_mean_size": 21.5}}}, {"quantity": "the adsorption energy, in eV", "methods_and_checks": ["Plane-wave PAW DFT on slabs in the DFT code, with no zero-point terms. A learned potential proposed the structures, r²SCAN+rVV10 converged them, and any other method is a single point on those. This sort of step missed our check against measurements. Against 2 measured activation energies of water's and methanol's sticking on Si(001), with zero-point terms added, r²SCAN+rVV10 was off by 0.45 eV on average (123% of their mean size), and too low in each. On the same structures the error was 0.27 eV (74%) in HSE06-D3(BJ), 0.33 eV (92%) in rev-vdW-DF2, 0.15 eV (40%) in RPBE. An apparent activation energy of sticking is only a rough measure of the saddle's energy from the gas. No precursor was checked. RPBE has no dispersion term, so can put a state that dispersion binds, as it does a large adsorbed molecule, far too high. The methods' agreement is therefore also counted without it."], "members": [{"member": "H₂", "r²SCAN+rVV10": -0.23, "HSE06-D3(BJ)": -0.25, "rev-vdW-DF2": -0.17, "RPBE": -0.04, "ωB97M-V": -0.21}, {"member": "H₂S", "r²SCAN+rVV10": -1.01, "HSE06-D3(BJ)": -1.07, "rev-vdW-DF2": -0.92, "RPBE": -0.51, "ωB97M-V": -0.93}, {"member": "NH₃", "r²SCAN+rVV10": -1.82, "HSE06-D3(BJ)": -1.83, "rev-vdW-DF2": -1.67, "RPBE": -1.33, "ωB97M-V": -1.77}], "agreement": {"margin": 0.03, "all methods but RPBE": {"on_each_member's_sign": {"agree": 3, "disagree": 0}, "on_each_pair's_order": {"agree": 3, "disagree": 0}}, "all methods": {"on_each_member's_sign": {"agree": 3, "disagree": 0}, "on_each_pair's_order": {"agree": 3, "disagree": 0}}, "HSE06-D3(BJ) against r²SCAN+rVV10": {"on_each_member's_sign": {"agree": 3, "disagree": 0}, "on_each_pair's_order": {"agree": 3, "disagree": 0}, "mean_difference": -0.03, "mean_absolute_difference_as_percent_of_the_mean_size": 2.9, "mean_absolute_difference_in_changes_between_members_as_percent_of_their_mean_size": 3.1}, "rev-vdW-DF2 against r²SCAN+rVV10": {"on_each_member's_sign": {"agree": 3, "disagree": 0}, "on_each_pair's_order": {"agree": 3, "disagree": 0}, "mean_difference": 0.1, "mean_absolute_difference_as_percent_of_the_mean_size": 9.8, "mean_absolute_difference_in_changes_between_members_as_percent_of_their_mean_size": 5.7}, "ωB97M-V against r²SCAN+rVV10": {"on_each_member's_sign": {"agree": 3, "disagree": 0}, "on_each_pair's_order": {"agree": 3, "disagree": 0}, "mean_difference": 0.05, "mean_absolute_difference_as_percent_of_the_mean_size": 4.9, "mean_absolute_difference_in_changes_between_members_as_percent_of_their_mean_size": 3.8}, "RPBE against r²SCAN+rVV10": {"on_each_member's_sign": {"agree": 3, "disagree": 0}, "on_each_pair's_order": {"agree": 3, "disagree": 0}, "mean_difference": 0.393, "mean_absolute_difference_as_percent_of_the_mean_size": 38.6, "mean_absolute_difference_in_changes_between_members_as_percent_of_their_mean_size": 19.5}}}, {"quantity": "the reaction energy, in eV", "methods_and_checks": ["Plane-wave PAW DFT on slabs in the DFT code, with no zero-point terms. A learned potential proposed the structures, r²SCAN+rVV10 converged them, and any other method is a single point on those. This sort of step missed our check against measurements. Against 2 measured activation energies of water's and methanol's sticking on Si(001), with zero-point terms added, r²SCAN+rVV10 was off by 0.45 eV on average (123% of their mean size), and too low in each. On the same structures the error was 0.27 eV (74%) in HSE06-D3(BJ), 0.33 eV (92%) in rev-vdW-DF2, 0.15 eV (40%) in RPBE. An apparent activation energy of sticking is only a rough measure of the saddle's energy from the gas. No precursor was checked. RPBE has no dispersion term, so can put a state that dispersion binds, as it does a large adsorbed molecule, far too high. The methods' agreement is therefore also counted without it."], "members": [{"member": "H₂", "r²SCAN+rVV10": -0.49, "HSE06-D3(BJ)": -0.57, "rev-vdW-DF2": -0.42, "RPBE": -0.31, "ωB97M-V": -0.5}, {"member": "H₂S", "r²SCAN+rVV10": -1.61, "HSE06-D3(BJ)": -1.69, "rev-vdW-DF2": -1.48, "RPBE": -1.19, "ωB97M-V": -1.57}, {"member": "NH₃", "r²SCAN+rVV10": -1.18, "HSE06-D3(BJ)": -1.18, "rev-vdW-DF2": -1.07, "RPBE": -0.76, "ωB97M-V": -1.16}], "agreement": {"margin": 0.03, "all methods but RPBE": {"on_each_member's_sign": {"agree": 3, "disagree": 0}, "on_each_pair's_order": {"agree": 3, "disagree": 0}}, "all methods": {"on_each_member's_sign": {"agree": 3, "disagree": 0}, "on_each_pair's_order": {"agree": 3, "disagree": 0}}, "HSE06-D3(BJ) against r²SCAN+rVV10": {"on_each_member's_sign": {"agree": 3, "disagree": 0}, "on_each_pair's_order": {"agree": 3, "disagree": 0}, "mean_difference": -0.0533, "mean_absolute_difference_as_percent_of_the_mean_size": 4.9, "mean_absolute_difference_in_changes_between_members_as_percent_of_their_mean_size": 7.1}, "rev-vdW-DF2 against r²SCAN+rVV10": {"on_each_member's_sign": {"agree": 3, "disagree": 0}, "on_each_pair's_order": {"agree": 3, "disagree": 0}, "mean_difference": 0.103, "mean_absolute_difference_as_percent_of_the_mean_size": 9.5, "mean_absolute_difference_in_changes_between_members_as_percent_of_their_mean_size": 5.4}, "ωB97M-V against r²SCAN+rVV10": {"on_each_member's_sign": {"agree": 3, "disagree": 0}, "on_each_pair's_order": {"agree": 3, "disagree": 0}, "mean_difference": 0.0167, "mean_absolute_difference_as_percent_of_the_mean_size": 2.1, "mean_absolute_difference_in_changes_between_members_as_percent_of_their_mean_size": 4.5}, "RPBE against r²SCAN+rVV10": {"on_each_member's_sign": {"agree": 3, "disagree": 0}, "on_each_pair's_order": {"agree": 3, "disagree": 0}, "mean_difference": 0.34, "mean_absolute_difference_as_percent_of_the_mean_size": 31.1, "mean_absolute_difference_in_changes_between_members_as_percent_of_their_mean_size": 21.4}}}]}